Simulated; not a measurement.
{"formula": "Rb2FeI4", "space_group": "P2_1", "property": "magnetic ordering temperature, exchange couplings and magnons", "method": {"name": "r²SCAN+U+rVV10 (U = 2.5 eV on Fe) fit to collinear orders' energies, with a classical Monte Carlo", "program": "The DFT code and UppASD 6.0.2", "known_error": "On oxides and fluorides with a U it was mostly too low, and came within a quarter of the measured ordering temperature for 7 of 9 in our first test but only 1 of 11 in a second, where it gave 0.1 to 2 times the measured one, and it was far too high for a ferromagnetic iodide."}, "notes": ["These values belong to the calculated collinear order, which may well not be the real one, and another order would have others.", "The couplings are from the energies of collinear orders, with the relaxed crystal held. 14 runs were made, in cells of up to 28 atoms. The k-meshes have 8 to 27 points.", "The model leaves out anisotropy, which can hold a collinear order against a small gain.", "The Curie–Weiss temperature is much rougher than an ordering temperature, and can have the wrong sign where couplings compete.", "A coupling's neighbours are the number of such pairs that an atom of its first site has, on average.", "With the same couplings, quantum spins S would have mean-field and Curie–Weiss temperatures (S + 1)/S times as large as these classical ones.", "With a U the couplings and magnons may still be too strong. Classical spins order too low, which can hide that in the temperature.", "The values leave out spin–orbit coupling.", "The remaining notes are on the crystal's structure and ground state.", "In our tests on five chlorides and bromides, the gap in r²SCAN with a U was up to 1.5 eV too narrow.", "With spin–orbit coupling a gap in r²SCAN+U+rVV10 is usually too narrow, so it needn't be nearer the real one than the gap without.", "r²SCAN+U+rVV10 can choose the wrong magnetic order, or give one to a crystal that really has none."], "caution": "Some of these results are doubtful; see the notes after them.", "values": {"neel_temperature_K": null, "mean_field_temperature_K": null, "curie_weiss_temperature_K": -6.6, "model_keeps_the_order": false, "magnon_bandwidth_meV": null, "mean_spins_with_what_they_induce_μB": {"Fe": 4.0}, "chief_couplings": [{"pair": "Fe–Fe", "distance_Å": 7.04, "neighbours": 2, "spins": "opposed", "J_meV": -0.2}, {"pair": "Fe–Fe", "distance_Å": 7.37, "neighbours": 2, "spins": "opposed", "J_meV": -0.3}, {"pair": "Fe–Fe", "distance_Å": 7.68, "neighbours": 2, "spins": "parallel", "J_meV": -0.06}, {"pair": "Fe–Fe", "distance_Å": 8.15, "neighbours": 2, "spins": "parallel", "J_meV": -0.29}]}, "structure": {"cell": {"a": 7.684, "b": 8.155, "c": 10.189, "beta": 109.64}, "sites": [["Rb", "2a", 0.202, 0, 0.0432], ["Rb", "2a", 0.2796, -0.0058, 0.5785], ["Fe", "2a", 0.2106, 0.5207, 0.7917], ["I", "2a", 0.0008, 0.7548, 0.2684], ["I", "2a", 0.0329, 0.2656, 0.2756], ["I", "2a", 0.3826, 0.5432, 0.0655], ["I", "2a", 0.4169, 0.5263, 0.63]], "relaxed_in": "r²SCAN+U+rVV10 (U = 2.5 eV on Fe)", "starting_structure": "a calculated one from the Materials Project"}, "ground_state": {"method": "r²SCAN+U+rVV10", "program": "dft", "energy_above_hull_meV_per_atom": 0, "magnetic_order": "antiferromagnetic"}, "notes_on_the_results": {"notes": ["They are fitted to E = −Σ J e·e over pairs of unit vectors, so a positive J favours parallel spins. There are 5 couplings, out to 8.2 Å, which take in those of longer bonds. Of the couplings, 1 is too small to tell from none, and taken as none. The fit misses the energies by 0.03 meV per spin, where those energies span 1.2 meV per spin. So large a misfit could hide weak couplings that matter, so the results are rough. One of the orders lies 0.16 meV per spin below the calculated order.", "All of one atom's couplings add up to: Fe +0.31 meV. In such a sum each counts as positive where it favours this order. In the model, parallel spins lie 1.0 meV per spin above this order, with the structure held.", "Cooled in UppASD, the model ends in a spiral or canted state, 0.30 meV per spin below this order. That gain is 66.3% of the cooled state's energy. In that state the Fe–Fe pairs at 7.37 Å that are opposed in this order have a mean cosine of −0.45, and the Fe–Fe pairs at 8.15 Å that are parallel in this order have a mean cosine of −0.60.", "In a classical Monte Carlo (UppASD) the cooled state orders at 1.7 K, against 3.5 K in mean field. Since that state isn't the collinear order that was calculated, neither of its temperatures is given as a value."]}, "run_times": {"this_property": ["r²SCAN+U+rVV10 single point, 14 runs (spin-polarised): from 17 s (14 atoms, 3×3×3 k-mesh) to 74 s (28 atoms, 12 k-points) on 16 vCPUs (AMD EPYC), summing to 9.0 min.", "UppASD, classical Heisenberg Monte Carlo temperature scan with the model's ground state (2 spins and 8 couplings per cell, supercells of some thousands of spins): 19 s on 16 vCPUs (AMD EPYC).", "Together these used 2.5 vCPU-hours."]}}